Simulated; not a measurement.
{"material": "amorphous Ta₀.₇Mg₀.₃O₂.₀₅ on GaN", "family": "amorphous insulators on GaN and silicon carbide", "design": {"channel": "GaN", "host": "Ta", "guest": "Mg", "share": 0.3, "nitrogen": 0}, "what": "one cell of amorphous Ta₀.₇Mg₀.₃O₂.₀₅", "formula": "Mg10Ta24O70", "method": "Quenched from the melt with the learned potential PET-MAD, which also gave the vibrations, and relaxed with its cell in r²SCAN (our DFT code). The gap with vibrations is from one snapshot, so its difference from the gap at rest is noisy. A gap is at Γ. It passes over one filled level for every 20 anions, and up to as many empty ones that are spread over fewer than ten atoms. The optical permittivity is from r²SCAN in VASP.", "check_against_measurements": {"summary": "Barriers for holes were compared with 18 photoemission values from three groups, mostly of simple oxides on GaN. A change of insulator within one group's values was 0.63 eV off, against 1.03 eV for predicting no change, but among the metal oxides alone it was hardly better than predicting no change. Barriers for electrons failed the same check (1.6 eV off, no better than no change), and oxynitrides, the interface's own dipole and the other properties are unchecked.", "properties": {"barrier for holes": {"bar": "missed, with an error in a change of 0.63 eV, where 0.5 was allowed and predicting no change gives 1.03", "least_change_taken_as_resolved": "0.65 eV"}}, "failed": {"barrier for electrons": "an error in a change of 1.63 eV, against a bar of 0.50 and 1.60 for predicting no change"}}, "known_limit": "Against 12 measured cases on GaN and SiC, ten of this method's conduction edges were within about 0.8 eV, as often high as low. MgO's was about 3 eV too low, and that of an oxide of Al and Ti 1.5 eV too high. So a change in the barrier for electrons between insulators was no better than predicting none.", "caveats": ["By our own rule, a cell is partly crystallised if its cations' strongest Bragg peak is over half a perfect crystal's. Glassy ones have 0.15 to 0.4 of it, and some lie between.", "The hybrid's gaps of these glasses can miss those of real films by about 2 eV either way. Silica's is 9.9 eV against a measured 8.9 (Afanas'ev and Stesmans, 2000), and MgO's barriers on GaN are 2.3 eV for holes and 0.1 for electrons, against a measured 1.2 and 2.8 (Supardan and colleagues, 2019)."], "quench_ps": 13.8, "partly_crystallised": false, "density_g_cm3": 6.056, "optical_permittivity_zz": 3.393, "gap_ev": {"r2scan": 4.218, "hse06": 5.311, "dielectric_dependent_pbe0": 6.507, "dielectric_dependent_pbe0_with_vibrations": 6.388}, "cations": {"Mg": {"anions_around": 4.6, "median_bond_angstrom": 2.027}, "Ta": {"anions_around": 5.25, "median_bond_angstrom": 1.938}}, "largest_force_left_ev_angstrom": 0.031, "structure_from_learned_potential": {"lattice_angstrom": [[11.594, 0.0, 0.0], [0.0, 11.594, 0.0], [0.0, 0.0, 11.594]], "sites_fractional": [["Mg", 0.2897, 0.954, 0.9529], ["Mg", 0.5751, 0.0889, 0.3725], ["O", 0.5033, 0.8103, 0.688], ["O", 0.1108, 0.0898, 0.7755], ["O", 0.1254, 0.7022, 0.5555], ["O", 0.9851, 0.6065, 0.6817], ["O", 0.659, 0.7996, 0.8321], ["Ta", 0.5783, 0.5113, 0.4124], ["O", 0.106, 0.8177, 0.775], ["O", 0.2279, 0.5102, 0.6939], ["Mg", 0.4242, 0.3709, 0.0414], ["O", 0.9589, 0.4942, 0.4296], ["O", 0.8229, 0.0367, 0.4311], ["Ta", 0.3549, 0.6833, 0.0707], ["Mg", 0.5119, 0.8196, 0.4916], ["Ta", 0.8848, 0.1521, 0.5294], ["O", 0.9635, 0.2393, 0.659], ["O", 0.846, 0.5107, 0.9868], ["O", 0.0418, 0.4687, 0.1887], ["O", 0.6789, 0.4959, 0.297], ["O", 0.2012, 0.2969, 0.7585], ["Mg", 0.962, 0.6484, 0.5088], ["Ta", 0.3134, 0.447, 0.279], ["O", 0.4544, 0.6715, 0.9453], ["Ta", 0.2844, 0.1473, 0.2069], ["O", 0.6957, 0.2005, 0.321], ["O", 0.1728, 0.3817, 0.3396], ["Ta", 0.5736, 0.1931, 0.6423], ["O", 0.4431, 0.7563, 0.177], ["O", 0.1302, 0.1366, 0.1465], ["O", 0.225, 0.8637, 0.3589], ["O", 0.7257, 0.7864, 0.2591], ["O", 0.669, 0.0982, 0.1129], ["O", 0.0865, 0.6196, 0.8756], ["Ta", 0.3426, 0.392, 0.7428], ["O", 0.5277, 0.1899, 0.495], ["Ta", 0.3395, 0.8688, 0.6595], ["Ta", 0.0494, 0.2607, 0.7915], ["O", 0.9986, 0.4064, 0.8374], ["O", 0.386, 0.5105, 0.1412], ["O", 0.6928, 0.348, 0.0959], ["O", 0.4653, 0.4951, 0.6808], ["Ta", 0.0129, 0.0744, 0.0478], ["Ta", 0.8025, 0.8786, 0.8891], ["O", 0.8478, 0.7753, 0.4843], ["O", 0.0088, 0.7582, 0.0888], ["O", 0.2656, 0.7955, 0.9973], ["Ta", 0.7617, 0.2204, 0.1834], ["O", 0.9841, 0.0276, 0.575], ["O", 0.3244, 0.3039, 0.1768], ["O", 0.892, 0.9398, 0.0244], ["O", 0.5648, 0.0434, 0.6982], ["O", 0.8722, 0.631, 0.1866], ["Ta", 0.0563, 0.9623, 0.7062], ["O", 0.8034, 0.4984, 0.742], ["Ta", 0.0002, 0.3836, 0.332], ["Ta", 0.7705, 0.4918, 0.128], ["O", 0.0686, 0.6809, 0.3387], ["O", 0.6464, 0.5913, 0.1026], ["O", 0.9552, 0.2458, 0.4144], ["Ta", 0.5103, 0.0834, 0.0765], ["O", 0.4634, 0.1049, 0.2371], ["O", 0.4868, 0.2187, 0.0066], ["Ta", 0.9225, 0.5622, 0.837], ["O", 0.3007, 0.7205, 0.7366], ["O", 0.6329, 0.317, 0.7496], ["O", 0.1947, 0.9354, 0.6034], ["O", 0.3705, 0.4191, 0.8927], ["O", 0.8712, 0.7182, 0.8696], ["Mg", 0.4556, 0.6479, 0.7732], ["Ta", 0.6458, 0.4704, 0.7152], ["Ta", 0.7855, 0.8826, 0.3879], ["O", 0.7301, 0.8009, 0.0351], ["O", 0.8981, 0.1365, 0.1572], ["O", 0.7414, 0.1874, 0.5943], ["O", 0.5007, 0.9536, 0.9699], ["O", 0.8598, 0.3669, 0.2313], ["O", 0.66, 0.4855, 0.5474], ["O", 0.1142, 0.9682, 0.9794], ["O", 0.4058, 0.9527, 0.5353], ["O", 0.1987, 0.6268, 0.1237], ["O", 0.4264, 0.2599, 0.6926], ["Ta", 0.8524, 0.8024, 0.144], ["Mg", 0.1011, 0.7914, 0.9491], ["Mg", 0.2616, 0.9954, 0.4559], ["Ta", 0.2252, 0.7232, 0.4246], ["O", 0.697, 0.0025, 0.8685], ["O", 0.9071, 0.9377, 0.7788], ["O", 0.3327, 0.049, 0.0819], ["O", 0.9, 0.9036, 0.2607], ["O", 0.4424, 0.4211, 0.3754], ["O", 0.3697, 0.9533, 0.7968], ["Ta", 0.1465, 0.6474, 0.7223], ["Mg", 0.6294, 0.6776, 0.9566], ["O", 0.5502, 0.6667, 0.4008], ["O", 0.2863, 0.5949, 0.3388], ["Mg", 0.5898, 0.698, 0.2288], ["O", 0.626, 0.9214, 0.4169], ["Ta", 0.0535, 0.6289, 0.1891], ["Ta", 0.5542, 0.9276, 0.8138], ["O", 0.3545, 0.7419, 0.5197], ["O", 0.9944, 0.1855, 0.9354], ["O", 0.6075, 0.5714, 0.8296], ["O", 0.2547, 0.1227, 0.3574]]}, "structure_after_r2scan": {"lattice_angstrom": [[11.614, 0.008, 0.069], [0.008, 11.503, -0.023], [0.069, -0.023, 11.712]], "sites_fractional": [["Mg", 0.2897, 0.954, 0.9536], ["Mg", 0.5723, 0.0904, 0.3711], ["O", 0.5045, 0.8089, 0.6892], ["O", 0.1104, 0.0865, 0.7792], ["O", 0.1246, 0.7024, 0.5551], ["O", 0.9844, 0.6059, 0.6814], ["O", 0.6587, 0.8002, 0.8335], ["Ta", 0.5778, 0.5119, 0.4101], ["O", 0.1073, 0.8165, 0.7752], ["O", 0.226, 0.5063, 0.6907], ["Mg", 0.4154, 0.371, 0.0394], ["O", 0.956, 0.4971, 0.428], ["O", 0.8294, 0.0352, 0.4316], ["Ta", 0.3555, 0.6826, 0.0707], ["Mg", 0.5117, 0.8196, 0.487], ["Ta", 0.8879, 0.1508, 0.5322], ["O", 0.9631, 0.2348, 0.6641], ["O", 0.8476, 0.5137, 0.9879], ["O", 0.0406, 0.4678, 0.1893], ["O", 0.679, 0.4958, 0.2952], ["O", 0.1996, 0.2949, 0.7619], ["Mg", 0.9608, 0.6491, 0.5118], ["Ta", 0.313, 0.4501, 0.2792], ["O", 0.4554, 0.6695, 0.9461], ["Ta", 0.2854, 0.1466, 0.21], ["O", 0.6952, 0.1988, 0.3214], ["O", 0.1721, 0.3874, 0.3416], ["Ta", 0.5738, 0.1925, 0.6401], ["O", 0.4425, 0.7591, 0.1739], ["O", 0.1308, 0.1324, 0.1519], ["O", 0.2283, 0.869, 0.3625], ["O", 0.7236, 0.7908, 0.2555], ["O", 0.6671, 0.0989, 0.1137], ["O", 0.0853, 0.618, 0.8724], ["Ta", 0.3414, 0.3899, 0.7428], ["O", 0.5292, 0.1942, 0.4947], ["Ta", 0.3414, 0.8674, 0.6593], ["Ta", 0.0485, 0.258, 0.7948], ["O", 0.9959, 0.405, 0.8378], ["O", 0.3853, 0.5112, 0.1396], ["O", 0.6979, 0.3466, 0.096], ["O", 0.4633, 0.4934, 0.6816], ["Ta", 0.0159, 0.0731, 0.0517], ["Ta", 0.8013, 0.8805, 0.8902], ["O", 0.8438, 0.7732, 0.4816], ["O", 0.0072, 0.7535, 0.0852], ["O", 0.2658, 0.7932, 0.9957], ["Ta", 0.7624, 0.219, 0.1851], ["O", 0.9869, 0.0244, 0.5757], ["O", 0.3191, 0.3046, 0.1763], ["O", 0.8913, 0.9398, 0.0249], ["O", 0.5651, 0.0414, 0.6952], ["O", 0.8716, 0.6314, 0.1897], ["Ta", 0.0563, 0.9605, 0.7072], ["O", 0.8031, 0.4979, 0.7418], ["Ta", 0.9992, 0.3845, 0.3333], ["Ta", 0.7717, 0.492, 0.1291], ["O", 0.073, 0.6837, 0.337], ["O", 0.6476, 0.5913, 0.1023], ["O", 0.9574, 0.2473, 0.4192], ["Ta", 0.5097, 0.0844, 0.0759], ["O", 0.4619, 0.1054, 0.2367], ["O", 0.4875, 0.2215, 0.0084], ["Ta", 0.9211, 0.5615, 0.837], ["O", 0.3003, 0.7175, 0.7341], ["O", 0.633, 0.3176, 0.7435], ["O", 0.198, 0.9371, 0.6069], ["O", 0.3661, 0.4198, 0.8913], ["O", 0.8683, 0.7181, 0.8675], ["Mg", 0.4541, 0.6462, 0.775], ["Ta", 0.6465, 0.4725, 0.7106], ["Ta", 0.7864, 0.8828, 0.3861], ["O", 0.7297, 0.8012, 0.0343], ["O", 0.8977, 0.1329, 0.1591], ["O", 0.7424, 0.1833, 0.5934], ["O", 0.5015, 0.955, 0.968], ["O", 0.8597, 0.3659, 0.234], ["O", 0.6579, 0.4933, 0.5458], ["O", 0.1143, 0.9651, 0.9812], ["O", 0.4081, 0.9528, 0.5359], ["O", 0.1988, 0.6266, 0.1254], ["O", 0.4253, 0.2558, 0.6941], ["Ta", 0.8519, 0.8028, 0.1418], ["Mg", 0.1023, 0.7881, 0.9478], ["Mg", 0.2633, 0.0005, 0.4613], ["Ta", 0.2249, 0.7265, 0.4246], ["O", 0.6967, 0.0048, 0.8657], ["O", 0.9076, 0.938, 0.7807], ["O", 0.3335, 0.0489, 0.0826], ["O", 0.9027, 0.9001, 0.26], ["O", 0.4417, 0.4222, 0.3721], ["O", 0.3706, 0.9508, 0.7976], ["Ta", 0.1455, 0.6453, 0.7194], ["Mg", 0.6306, 0.6754, 0.9553], ["O", 0.5478, 0.6677, 0.3951], ["O", 0.2913, 0.6005, 0.3376], ["Mg", 0.5887, 0.7003, 0.2262], ["O", 0.6269, 0.9237, 0.415], ["Ta", 0.0528, 0.6288, 0.1902], ["Ta", 0.5541, 0.9283, 0.8126], ["O", 0.3539, 0.7423, 0.52], ["O", 0.0011, 0.1876, 0.943], ["O", 0.6068, 0.5735, 0.8251], ["O", 0.2564, 0.1268, 0.3601]]}, "run_times": ["r²SCAN and HSE06 on the channel's crystal in our DFT code (4 atoms): 11 s on 16 vCPUs (Intel Xeon).", "melt, quench and vibrations of the glass with PET-MAD, 6 runs (104 atoms): 2,149 to 2,491 s each on 4 vCPUs (AMD EPYC).", "r²SCAN relaxation of the glass in our DFT code, 6 runs (104 atoms): 191 to 600 s each on 16 vCPUs (AMD EPYC, Intel Xeon).", "levels of the glass in our DFT code, once with HSE06 and twice with dielectric-dependent PBE0, 6 runs (104 atoms): 211 to 455 s each on 16 vCPUs (AMD EPYC, Intel Xeon).", "melt and quench of the insulator on the channel with PET-MAD, 10 runs (290 atoms): 574 to 5,122 s each on 16 vCPUs (AMD EPYC, Intel Xeon).", "r²SCAN relaxation of the stack in our DFT code, 10 runs (380 atoms): 436 to 2,173 s each on 16 vCPUs (AMD EPYC, Intel Xeon)."]}